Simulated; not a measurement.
{"formula": "UGe3", "space_group": "Pm-3m", "property": "vacancy", "of": {"defect": "U vacancy", "charge": 0}, "method": {"name": "r²SCAN supercell, relaxed in a fixed cell", "program": "dft", "known_error": "In 25 pure metals the vacancy's energy was 0.3 eV from the measured one on average and up to 1.1 eV off; no alloy or metallic compound was checked, and of magnetic compounds only two oxides, whose O vacancies were 0.3 and 0.9 eV too high."}, "notes": ["It is in an antiferromagnetic supercell of 48 atoms that repeats every 9.5 Å.", "In the compound the chemical potential of U is at most its element's, and wherever it is lower, the vacancy costs less by as much.", "The values leave out spin–orbit coupling.", "The remaining notes are on the crystal's structure and ground state.", "A partly filled 5f shell has several states in r²SCAN, and a calculation can end in one that is up to 0.1 eV per atom above the lowest, with another gap and another ranking of the magnetic orders. In our tests, r²SCAN's volumes for metals with moments on uranium ran from 4% too small to 7% too large.", "DFT can miss strong correlation in the 5f bands of uranium, so the real states at the Fermi level may be quite different.", "r²SCAN can give a metal moments that are too large, or that the real one lacks, and can choose the wrong order."], "caution": "Some of these results are doubtful; see the notes after them.", "structure": {"cell": {"a": 4.234}, "sites": [["U", "1a", 0, 0, 0], ["Ge", "3c", 0, 0.5, 0.5]], "relaxed_in": "r²SCAN", "starting_structure": "a measured one from the Crystallography Open Database"}, "values": {"formation_energy_with_its_atom_put_in_its_element_eV": 2.57, "the_same_with_no_atom_moved_eV": 3.25, "element_as": "α-U (space group Cmcm)", "change_of_net_moment_muB": 1.9}, "ground_state": {"method": "r²SCAN", "program": "dft", "energy_above_hull_meV_per_atom": 0, "magnetic_order": "antiferromagnetic"}, "notes_on_the_results": {"notes": ["Relaxing moves the nearest atoms: 12 Ge by 0.16 Å inwards on average.", "A learned potential (PET-OMat) gave DFT its first guess, and found no other low minimum by pushing the atoms around this vacancy.", "The supercell may have ended in another state of the 5f electrons than the perfect crystal, which would shift this energy.", "The remaining notes are on the crystal's structure and ground state.", "The ground state's moments on uranium are the spins alone, without the orbital moments that spin–orbit coupling brings. The real moments on uranium, and their order, may be quite different, and in many such metals they vanish.", "In its magnetic order, a distortion strains the crystal by up to 0.3%, which is averaged out in the structure that is given."]}, "run_times": {"this_property": ["The learned potential PET-OMat, relaxations of a supercell with a vacancy (47 atoms, 1 defect position): 33 s on 16 vCPUs (AMD EPYC).", "r²SCAN relaxation in a fixed cell, 2 runs (3×3×3 k-mesh, spin-polarised, 4 steps): 43 s (47 atoms) and 71 s (48 atoms) on 16 vCPUs.", "r²SCAN single point, 3 runs (spin-polarised): from 27 s (8 atoms, 162 k-points) to 5.8 min (8 atoms, 960 k-points) on 4 vCPUs, summing to 9.0 min.", "r²SCAN single point (47 atoms, 160 k-points, spin-polarised): 6.2 min on 16 vCPUs (Intel Xeon).", "Together these used 2.9 vCPU-hours.", "Its runs, timed or not, include those on the perfect crystal, but not any shared ones behind its element's energy."]}}